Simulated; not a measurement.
{"what": "Modifying a surface, as before an etch: added Cl, on bare TiN(100)", "coverage": "8 Cl atoms in the cell, which is 11.2 per nm², or 1 for each (1×1) cell of the unreconstructed face", "series": "The coverage changes, through 1, 2, 4, 6, 8 and 12 in the cell.", "method": "Plane-wave PAW DFT in our DFT code, with a smooth cutoff centred on 570 eV, a shifted 4×4 mesh, a dipole correction, and Gaussian smearing of 0.2 eV, extrapolated to zero. Slabs and gases were relaxed in r²SCAN+rVV10. RPBE and rev-vdW-DF2 are single points on the r²SCAN+rVV10 structures and lattice, and of those only rev-vdW-DF2 has dispersion. The cell keeps the untreated lattice, so a modified layer can be strained. Energies have no zero-point, thermal or spin–orbit terms, and none is a barrier. Each slab's energy had a search for lower electronic states, spin-polarised ones included. Each gas is the lowest of a few shapes, in each functional's own lowest spin, which needn't be the measured ground state.", "starting_surface": "Ti₃₂N₃₂, over 71.4 Å². The slab was cut from the bulk crystal, with 4 atomic layers. The lowest 2 are held at the bulk's places.", "search": "Basin hopping with short anneals, on the learned potentials PET-MAD-XS and PET-MAD-S (1.6), which have no spin, tried 12,464 structures, with the added atoms on the surface, in its bonds and beneath it. From the lowest, 200 more were tried on another learned potential. The lowest structures on like materials and with other added elements were also tried here, first on a learned potential. The surface's own atoms could move, but none was added or lost. A structure didn't count if a molecule had come off, if two like added atoms had bonded, if one lay among the held atoms, or if it stood over 6 Å above the starting top. DFT calculated 20 of them and relaxed 7, with PET-MAD-S choosing the optimiser's steps. DFT ranked them without spin, apart from the few that had a search for lower states, and then tried 17 of the others again with spin. The lowest in this cell needn't be the real surface's form, nor one that it can reach.", "known_errors": "This surface's values haven't been checked against measurements. On elemental metals, r²SCAN+rVV10 overbound 14 measured adatoms by a mean 12% of their bonds (0.41 eV), and RPBE erred by 5%. Against nine measured enthalpies of reactions among main-group gases, the bare electronic energies were off by a mean 2% (0.16 eV) in r²SCAN+rVV10, 8% in RPBE, 5% in rev-vdW-DF2 and 2% in HSE06. Against four of tungsten's fluorides, which also lack spin–orbit coupling, r²SCAN+rVV10 overbound by a mean 7% (0.9 eV). Removal energies haven't been checked against measurements, and aren't etch rates. They can jump by several eV between coverages, with how well the hole heals. Of about 1,600 whose remaining atoms another calculation also reached, a fifth were over 10% lower with the rest in its lowest known form. RPBE's removal energies can be far below the others'. In one test each on Si, TiN and HfO₂, relaxing the slabs in RPBE at its own volume raised them by 1, 5 and 19% (up to 0.65 eV), which closed under a fifth of that difference. A second search, twice as hard and from another seed, ended over 0.05 eV a cell above or below the first in 3 of 78 plain overlayers, and in 33 of 76 rebuilt layers. Those 33 differed by a median 3% of the mean reaction energy (0.04 eV), and four by over 10%. On the same structures and one k-point, VASP differed from our DFT code by a mean 0.7% in both 173 reaction energies (0.01 eV) and 100 removal energies (0.03 eV). Lower structures can still have been missed. A rebuilt layer's shift of levels depends on the structure that its search ended in, which all the methods share. In 76 such layers a second search moved it by a mean 22% (0.24 eV) in r²SCAN+rVV10, and by up to 2 eV, with a change of sign. It moved 78 plain overlayers' shifts by a mean 4%, and seven of those by 0.05 to 0.5 eV. We relaxed six structures on this face again in r²SCAN+rVV10, on a slab with two more free layers. That raised their mean reaction energies by 1 to 5% (0.05 to 0.13 eV), and moved their changes of the work function by at most 4%.", "lowest_structure_in_r²SCAN+rVV10": "Back bonds broken in the cell: 5. Added atoms that lie beneath a neighbour: 0. Atoms other than H, N, O, S and halogens that lie over 1.2 Å from the starting places that they best match: 1 Ti (up to 5.3 Å; 1 lifted by over 1.5 Å, and at most 2.5). New bonds among the surface's own atoms: 1 Ti–N.", "reaction_energies_eV (negative is downhill)": [{"reaction": "1/2 Cl₂(g) → Cl(surface)", "mean_from_the_starting_surface": {"r²SCAN+rVV10": -2.06, "RPBE": -1.38, "rev-vdW-DF2": -1.79}, "methods_on_its_sign": "they agree", "mean_from_6_to_8_in_the_cell": {"r²SCAN+rVV10": -1.24, "RPBE": -0.62, "rev-vdW-DF2": -1.0}}, {"reaction": "Cl(g) → Cl(surface)", "mean_from_the_starting_surface": {"r²SCAN+rVV10": -3.37, "RPBE": -2.67, "rev-vdW-DF2": -3.2}, "methods_on_its_sign": "they agree"}, {"reaction": "HCl(g) → Cl(surface) + 1/2 H₂(g)", "mean_from_the_starting_surface": {"r²SCAN+rVV10": -1.1, "RPBE": -0.47, "rev-vdW-DF2": -0.93}, "methods_on_its_sign": "they agree"}], "taking_off_an_atom": {"about": "The energy to take one atom of the surface into the gas, alone or with ligands from within 5 Å. PET-MAD-S ranked up to 12 unlike atoms that have enough within that reach, mostly with only their own and the nearest others, and DFT relaxed what the easiest of those left behind. That had no further search, so each value is an upper bound on its reaction's energy in this cell. A lone atom was taken from a modified site. Bonds and moves are net changes, since a like atom can drop into the hole. Only these products were tried.", "from_this_surface": [{"leaves_as": "TiCl(g)", "its_unpaired_electrons_in_r²SCAN+rVV10": 3, "energy_eV": {"r²SCAN+rVV10": 6.71, "RPBE": 5.77, "rev-vdW-DF2": 7.03}, "methods_on_the_sign": "they agree", "bonds_cut": {"Ti–N": 1, "Ti–Cl": 4}, "its_ligands": "It had 1 of its 1 ligand already.", "atoms_tried": 6, "largest_move_of_the_rest_Å": 0.23}, {"leaves_as": "TiCl₄(g)", "its_unpaired_electrons_in_r²SCAN+rVV10": 0, "energy_eV": {"r²SCAN+rVV10": 1.58, "RPBE": -1.25, "rev-vdW-DF2": 1.31}, "methods_on_the_sign": "they disagree, though the two with dispersion agree", "bonds_cut": {"Ti–N": 1, "Ti–Cl": 4}, "its_ligands": "It had 4 of its 4 ligands already.", "atoms_tried": 6, "largest_move_of_the_rest_Å": 0.49}], "from_the_starting_surface": [{"leaves_as": "Ti(g)", "its_unpaired_electrons_in_r²SCAN+rVV10": 4, "energy_eV": {"r²SCAN+rVV10": 8.52, "RPBE": 8.07, "rev-vdW-DF2": 9.17}, "methods_on_the_sign": "they agree", "bonds_cut": {"Ti–N": 5}, "atoms_tried": 1, "largest_move_of_the_rest_Å": 0.13}]}, "the_modified_layer": {"about": "All in r²SCAN+rVV10, as means over each group. For the surface's own atoms, two numbers are the values before and after the modification. Bonds are judged by distance. A back bond joins two of the starting surface's atoms, other than H and terminal groups, and counts as broken once it's 25% longer or another atom has gone into it. ICOHP (more negative for a stronger covalent bond, and not a bond energy) and the bond order ICOBI come from our DFT code's own, still provisional projection, and compare only between bonds of the same elements. Bader's charges are left out where their basins are in doubt. Löwdin's depend on the projection, and show only trends.", "added_atoms": [{"atoms": "4 Cl, bonded to 2 Ti", "height_over_those_Å": 1.19, "Bader_charge_e": -0.57, "Löwdin_charge_e": -0.19, "Cl–Ti": {"length_Å": 2.368, "range_Å": [2.3, 2.4], "ICOHP_eV": -3.18, "ICOBI": 0.54}}, {"atoms": "4 Cl, bonded to 1 Ti", "height_over_those_Å": 2.19, "Bader_charge_e": -0.48, "Löwdin_charge_e": -0.21, "Cl–Ti": {"length_Å": 2.205, "ICOHP_eV": -5.03, "ICOBI": 1.06}}], "lowest_and_highest_added_atom_over_the_starting_top_Å": [2.31, 4.61], "mean_distance_to_the_nearest_like_added_atom_Å": {"Cl": 3.04}, "the_surface's_atoms": [{"atoms": "7 Ti, bonded to 1 Cl of the added atoms", "rise_Å": 0.22, "Bader_charge_e": [1.84, 1.99], "change_of_Löwdin_charge_e": 0.09, "back_bonds_an_atom": {"before": 5.0, "kept": 5.0}, "kept_back_bonds": {"to": "N", "length_Å": [2.092, 2.13], "ICOHP_eV": [-3.52, -3.27], "ICOBI": [0.578, 0.523]}}, {"atoms": "1 lifted Ti, bonded to 5 Cl of the added atoms", "rise_Å": 2.54, "Bader_charge_e": [1.84, 2.0], "change_of_Löwdin_charge_e": 0.02, "back_bonds_an_atom": {"before": 5.0, "kept": 0.0, "broken": 5.0, "new": {"N": 1.0}}}], "broken_back_bonds_in_the_cell": 5}, "levels_eV": {"work_function_before_and_after": {"r²SCAN+rVV10": [2.8, 6.14], "RPBE": [2.63, 5.91], "rev-vdW-DF2": [3.19, 6.18]}, "its_change": {"r²SCAN+rVV10": 3.33, "RPBE": 3.28, "rev-vdW-DF2": 2.99}}, "other_structures": {"others_that_r²SCAN+rVV10_relaxed_to_within_0.01_to_0.2_eV_a_cell": 2, "some_with_other_sites_or_bonds (which needn't be the next lowest)": [{"r²SCAN+rVV10_energy_above_this_one_eV_a_cell": 0.14, "added_atoms": "4 Cl bonded to 1 Ti; 4 Cl bonded to 2 Ti. Broken bonds of the surface's own: 0."}]}, "structure": {"about": "Relaxed in r²SCAN+rVV10, in Cartesian Å, and without its 32 deepest atoms.", "cell": [[8.449, 0.0, 0.0], [0.0, 8.449, 0.0], [0.0, 0.0, 26.0]], "added": ["Cl 2.11 0.00 13.00", "Cl 4.43 0.00 10.78", "Cl 4.18 4.22 10.77", "Cl 8.21 8.45 10.75", "Cl 1.83 6.10 10.75", "Cl 1.83 2.35 10.75", "Cl 6.70 2.54 10.69", "Cl 6.70 5.91 10.69"], "others": ["Ti 2.07 0.00 10.77", "Ti 4.21 4.22 8.58", "Ti 6.44 2.25 8.53", "Ti 6.44 6.20 8.53", "N 2.11 0.00 8.52", "Ti 4.30 0.00 8.39", "Ti 2.02 2.20 8.37", "Ti 2.02 6.25 8.37", "Ti 8.39 8.45 8.37", "N 6.34 8.45 8.30", "N 4.25 6.32 8.29", "N 4.25 2.13 8.29", "N 2.22 4.22 8.25", "N 6.21 4.22 8.21", "N 0.00 6.44 8.20", "N 0.00 2.01 8.20", "Ti 2.12 0.00 6.36", "Ti 2.08 4.22 6.29", "N 4.22 0.00 6.27", "N 2.11 6.34 6.27", "N 2.11 2.11 6.27", "Ti 6.36 4.22 6.27", "Ti 6.34 0.00 6.26", "Ti 8.43 2.16 6.26", "Ti 8.43 6.29 6.26", "Ti 4.24 6.32 6.26", "Ti 4.24 2.13 6.26", "N 6.34 6.33 6.25", "N 6.34 2.12 6.25", "N 0.00 0.00 6.23", "N 4.22 4.22 6.22", "N 8.44 4.22 6.15"]}, "run_times": ["r²SCAN+rVV10 relaxation of the starting surface in our DFT code, with other functionals' single points (64 atoms): 906 s on 16 vCPUs (AMD EPYC).", "r²SCAN+rVV10 relaxations of a gas in our DFT code, with other functionals' single points, 7 runs (1 to 5 atoms): 29 to 2,824 s each on 8 vCPUs (AMD EPYC).", "relaxations with the treatment undone, on the learned potential PET-MAD-S (1.6): 18 s on 32 vCPUs (AMD EPYC).", "r²SCAN+rVV10 relaxations of the surfaces that products leave behind, in our DFT code, with other functionals' single points, 2 runs (63 to 67 atoms): 399 to 1,792 s each on 32 vCPUs (AMD EPYC).", "basin hopping on the learned potentials PET-MAD-XS and PET-MAD-S (1.6), 2 runs (72 atoms): 1,165 to 1,276 s each on 16 vCPUs (AMD EPYC).", "random changes to structures, with no calculation: 9 s on 4 vCPUs (AMD EPYC).", "relaxations with a learned potential, and not DFT, 3 runs (72 atoms): 1 to 17 s each on one shared H100.", "r²SCAN+rVV10 relaxations of a coverage's candidates in our DFT code, with other functionals' single points, 2 runs (72 atoms): 2,129 to 2,677 s each on 32 vCPUs (AMD EPYC, Intel Xeon).", "a look for atoms to remove, on the learned potential PET-MAD-S (1.6): 31 s on 32 vCPUs (AMD EPYC 9755)."]}